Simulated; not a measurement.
{"formula": "Cs2Cd(SeO3)2", "space_group": "R-3m", "property": "Seebeck coefficient against doping and temperature", "of": {"carriers": "holes"}, "method": {"name": "Boltzmann equation at a constant relaxation time, on r²SCAN's bands with spin–orbit coupling", "program": "The DFT code and BoltzTraP2 26.3.1", "known_error": "In our only tests with gaps over 1 eV in r²SCAN, on three oxides and TiCoSb, whose gaps reach 2.2 eV, it fell short of all 14 measured coefficients, typically by a third."}, "notes": ["BoltzTraP2 interpolated the bands from 104 k-points that symmetry leaves distinct, and misses further points near the edges by about 2 meV.", "Each mass is that of one parabolic band with as many holes and the same conductivity or Seebeck coefficient.", "The values without an axis are for grains of all orientations side by side.", "While one sign of carrier conducts, the coefficient depends on how the relaxation time changes with energy, and not on its length. The second set of values has scattering in proportion to the density of states, which in doped crystals missed measurements by more, nearly always falling short, and sometimes had the wrong sign.", "Doping only moves the Fermi level in the static crystal's bands, which is crude at 10²¹ per cm³. Phonon drag and polarons are left out, and whether the crystal can be so doped or so heated isn't calculated.", "The remaining notes are on the crystal's structure and ground state.", "The gap in r²SCAN is typically 20 to 30% too narrow, by our tests."], "caution": "Some of these results are doubtful; see the notes after them.", "structure": {"cell": {"a": 5.837, "c": 20.978}, "sites": [["Cs", "6c", 0, 0, 0.1993], ["Cd", "3a", 0, 0, 0], ["Se", "6c", 0, 0, 0.3694], ["O", "18h", 0.1527, 0.8473, 0.5962]], "relaxed_in": "r²SCAN", "starting_structure": "a measured one from the Crystallography Open Database"}, "values": {"net_doping_per_cm3": [1e+18, 1e+19, 1e+20, 1e+21], "seebeck_coefficient_microvolt_per_K": {"300 K": [840, 641, 443, 243], "600 K": [871, 673, 474, 274], "900 K": [890, 692, 493, 293]}, "seebeck_coefficient_with_scattering_by_density_of_states_microvolt_per_K": {"300 K": [856, 658, 460, 266], "600 K": [912, 714, 516, 316], "900 K": [927, 729, 530, 331]}, "seebeck_coefficient_by_axis_microvolt_per_K": {"a": {"300 K": [866, 668, 469, 269], "600 K": [892, 694, 495, 295], "900 K": [914, 716, 518, 318]}, "c": {"300 K": [822, 623, 425, 225], "600 K": [851, 653, 454, 253], "900 K": [861, 662, 464, 263]}}, "conductivity_over_relaxation_time_1e18_per_ohm_m_s": {"300 K": [0.0037, 0.037, 0.37, 3.6], "600 K": [0.003, 0.03, 0.3, 2.9], "900 K": [0.0026, 0.026, 0.26, 2.5]}, "conductivity_over_relaxation_time_by_axis_1e18_per_ohm_m_s": {"a": {"300 K": [0.0023, 0.023, 0.23, 2.3], "600 K": [0.0022, 0.022, 0.22, 2.2], "900 K": [0.0021, 0.021, 0.21, 2.1]}, "c": {"300 K": [0.0067, 0.067, 0.66, 6.3], "600 K": [0.0046, 0.046, 0.46, 4.4], "900 K": [0.0036, 0.035, 0.35, 3.4]}}, "fermi_level_below_the_valence_band_top_eV": {"300 K": [-0.21, -0.15, -0.09, -0.02], "600 K": [-0.45, -0.33, -0.21, -0.08], "900 K": [-0.69, -0.52, -0.34, -0.15]}, "conductivity_mass_in_electron_masses": {"300 K": [7.6, 7.6, 7.6, 7.8], "600 K": [9.5, 9.5, 9.5, 9.7], "900 K": [11, 11, 11, 11]}, "seebeck_mass_in_electron_masses": {"300 K": [15, 15, 15, 14], "600 K": [9.3, 9.3, 9.3, 8.9], "900 K": [7.2, 7.2, 7.2, 6.9]}, "highest_power_factor_over_relaxation_time_1e10_W_per_m_K2_s": {"300 K": 21, "600 K": 22, "900 K": 22}, "doping_at_that_power_factor_per_cm3": {"300 K": 1e+21, "600 K": 1e+21, "900 K": 1e+21}, "seebeck_coefficient_at_that_power_factor_microvolt_per_K": {"300 K": 243, "600 K": 274, "900 K": 293}, "gap_of_these_bands_eV": 4.36}, "ground_state": {"method": "r²SCAN", "program": "dft", "energy_above_hull_meV_per_atom": 0, "magnetic_order": "none"}, "notes_on_the_results": {"notes": ["The holes are so heavy that they may hop rather than move in bands, which the calculation assumes.", "The bands have a gap of 4.36 eV, against a gap of 4.36 eV without spin–orbit coupling.", "Within 0.3 eV of their top, the valence bands have maxima at the zone-boundary point k = (0, 0, 1.5) (one valley), at the zone-boundary point k = (0, 0.5, 1) (one valley, 0.03 eV lower), at the zone-boundary point k = (0, 0.5, 1) (3 valleys, 0.26 eV lower), at a point near k = (0, 0, 0.62) (2 valleys, 0.28 eV lower) and further off at other points. Here k is in the reciprocal axes of the conventional cell. Valleys with a barrier of under 15 meV between them count as one.", "The highest power factor is sought among the dopings of 10¹⁷ to 10²¹ per cm³ that give the coefficient the carriers' own sign, and leave the Fermi level within 0.5 eV of the gap. At 300, 600 and 900 K it is still rising at one of those limits."]}, "run_times": {"this_property": ["r²SCAN+SOC single point with band energies, 3 runs (11 atoms, 4×4×4 k-mesh): from 7 s (bands at 8 k-points) to 23 s (bands at 104 k-points) on 16 vCPUs (AMD EPYC), summing to 41 s.", "BoltzTraP2, band interpolation and Boltzmann transport (11 atoms, 12 bands, 104 irreducible k-points): 5 s on 4 vCPUs (Intel Xeon).", "BoltzTraP2, band interpolation and search for valleys (11 atoms, 12 bands, 104 irreducible k-points): 2 s on 4 vCPUs (Intel Xeon).", "Together these used 11 vCPU-minutes."]}}